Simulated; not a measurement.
{"formula": "Cs2IrI2Cl4", "space_group": "I4/mmm", "property": "a calculation that gave no result", "of": {"calculation": "magnetocrystalline anisotropy", "settings": {"functional": "r2SCAN", "self-consistent": false}}, "method": {"name": "magnetocrystalline anisotropy, for the crystal as relaxed in r²SCAN+rVV10", "program": "dft"}, "notes": ["The remaining notes are on the crystal's structure and ground state.", "Without a U, r²SCAN+rVV10 can turn an insulating oxide or halide with moments into a metal.", "The magnetic orders were compared without spin–orbit coupling, which is strong on Ir, and can change which is lowest.", "r²SCAN+rVV10 can give a metal moments that are too large, or that the real one lacks, and can choose the wrong order."], "caution": "The crystal's structure or ground state is in some doubt; see the notes after the results.", "structure": {"cell": {"a": 7.862, "c": 9.224}, "sites": [["Cs", "4d", 0, 0.5, 0.25], ["Ir", "2a", 0, 0, 0], ["I", "4e", 0, 0, 0.2877], ["Cl", "8h", 0.2117, 0.2117, 0]], "relaxed_in": "r²SCAN+rVV10", "starting_structure": "a calculated one from the Alexandria database"}, "ground_state": {"method": "r²SCAN+rVV10", "program": "dft", "energy_above_hull_meV_per_atom": 21, "magnetic_order": "ferromagnetic"}, "notes_on_the_results": {"notes": ["The anisotropy is not settled, since the spins' response to spin–orbit coupling could not be solved.", "The remaining notes are on the crystal's structure and ground state.", "The Ir ions lie on a symmetry axis and, by a rough count from the net moment, may have their d level partly filled. Uniform strains that split it led to no clearly lower state, but no run started from a Jahn–Teller distortion that alternates from ion to ion. So r²SCAN+rVV10 could have missed a gap that needs such a distortion, or an order of the orbitals or charges.", "Spin–orbit coupling takes the ground state's density of states at the Fermi level from 0.51 to 0.36 per eV per atom.", "Spin–orbit coupling takes the ground state's largest spin moment from 0.44 to 0.26 μB."]}, "run_times": {"this_calculation": ["r²SCAN single point with force-theorem magnetic anisotropy, stopped by an error (9 atoms, 5×5×5 k-mesh, spin-polarised): 25 s on 16 vCPUs (Intel Xeon)."]}}